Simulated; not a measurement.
{"formula": "MnTa3S6", "space_group": "P6_322", "property": "magnetic moments under pressure", "method": {"name": "r²SCAN, from cells of slightly less and more volume with the shape and atoms relaxed, at 0 K", "program": "dft", "known_error": "In our tests of r²SCAN on three strongly magnetic metals, the net moment's fall with pressure was within 12% of the measured one in two of them, but three times too small in YFe₂, and in 29 crystals whose d ln m/d ln V was 1 or more, another meta-GGA found no magnetic order in half, and typically differed by a factor of two in the rest."}, "notes": ["The values leave out spin–orbit coupling.", "The remaining notes are on the crystal's structure and ground state.", "Without a U, r²SCAN can turn an insulating sulfide or selenide with moments into a metal, as r²SCAN did GaV₄S₈ in our tests, though most such metals had no gap in HSE06 either.", "r²SCAN can give a metal moments that are too large, or that the real one lacks, and can choose the wrong order."], "values": {"log_moment_slope_with_log_volume": 0.27, "hydrostatic_bulk_modulus_GPa": 74.5}, "structure": {"cell": {"a": 5.788, "c": 12.638}, "sites": [["Mn", "2c", "1/3", "2/3", 0.25], ["Ta", "2a", 0, 0, 0], ["Ta", "4f", "1/3", "2/3", 0.5011], ["S", "12i", -0.0023, 0.3304, 0.1232]], "relaxed_in": "r²SCAN", "starting_structure": "a calculated one from the Materials Project"}, "ground_state": {"method": "r²SCAN", "program": "dft", "energy_above_hull_meV_per_atom": 0, "magnetic_order": "ferromagnetic"}, "notes_on_the_results": {"notes": ["With 2% less and more volume (steps of 0.02 in ln V), and the shape and atoms relaxed, in the same magnetic order, the pressure changes by +1.56 and −1.42 GPa, which is a bulk modulus of 74.5 GPa. Each 1% of volume changes a by 0.20% and c by 0.60%.", "The integral of the spin density's size, which is 0.50 μB per atom, changes by −0.59% when squeezed and by +0.48% when stretched, so d ln m/d ln V is 0.27. The net moment changes by −0.034 and +0.034 μB per formula unit."]}, "run_times": {"this_property": ["r²SCAN relaxation in a fixed cell, 5 runs (20 atoms, 324 k-points, spin-polarised): from 33 s (1 step) to 72 s (4 steps) on 16 vCPUs (AMD EPYC), summing to 4.3 min."]}}